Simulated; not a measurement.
{"material": "amorphous SiO₂/largely crystalline HfO₂ with an oxide layer of Ba, at 3.6×10¹⁴ cations/cm²", "family": "thinner and thicker dipole layers between amorphous silica and largely crystalline hafnia", "design": {"dopant": "Ba", "codopant": null, "share": 50, "cations": 4}, "added_cations_1e14_per_cm2": {"Ba": 3.63}, "method": "Learned potentials made this structure. NEP89 quenched the two films, and PET-MAD relaxed them, and then, with every mass set to 25 u, melted the middle of the stack at 5000 K, held it at 3200 K for 4.5 ps, cooled it to 1400 K in 9 ps and then to 100 K, and relaxed it. r²SCAN at 500 eV (PAW, Γ point, dipole correction) then relaxed it for up to 12 steps, towards 0.12 eV/Å. Atoms tagged 0 stayed where the potentials put them, and those tagged 2 moved as one body. The undoped stacks' and crystalline oxides' values were calculated beforehand in the DFT code, with the same PAW files. A threshold shift is the vacuum step of a blank, which is the same stack with a layer of HfO₂, less this stack's. The blank's layer has as many cations as this one. What HSE06 adds to the blank is taken from a blank with eight. No cell was tested for whether bonds still join the silica to the hafnia.", "check_against_measurements": "At this dose the method failed its check. With La, Al and Y, mean shifts from the blank were 0.165 V off, where predicting no shift gives 0.166, though the three came out in the measured order. From the stack with no layer, which wasn't the check's zero, they were 0.05 V off. The measured values were interpolated or scaled from other doses, and the other elements and quantities are unchecked at this one. No measured shift was compared for Ba.", "limits": "There is no silicon channel, gate metal or fixed charge, and the layer was put at the interface by hand. The potentials have no explicit long-range electrostatics. PET-MAD's energies favour large dipoles more than r²SCAN's do, so it probably exaggerates differences between layers. The slab's free faces can set its gap. The melt's height is fixed by an assumed volume for each oxide, which the added thickness mostly repeats.", "note": "This is one small glass. Its step scatters from glass to glass by 0.6 to 1.2 V, depending on the layer, so only the mean of many is a prediction. A state's shares are as the DFT code divides it among the atoms, and another division would give other shares.", "zero_of_the_shifts": "The blank only adds HfO₂ to HfO₂, which should shift nothing, yet its vacuum step lies 0.21 ± 0.05 V from that of the stack with no layer, for an unknown cause. So the zero of these shifts is unsure by about that much, and those from the blank were mostly more negative than the measured ones.", "threshold_shift_of_all_cells_V": {"mean": -0.871, "standard_error": 0.087, "cells": 127, "mean_from_the_stack_with_no_layer": -0.658}, "r2SCAN": {"vacuum_step_hafnia_less_silica_eV": -0.945, "slab_gap_eV": 3.751, "highest_filled_state_shares": {"O": 0.92, "Si": 0.01, "Hf": 0.06, "Ba": 0.02}, "lowest_empty_state_shares": {"O": 0.4, "Si": 0.0, "Hf": 0.6, "Ba": 0.0}, "threshold_shift_V": -0.304, "largest_force_left_eV_per_angstrom": 0.105, "dopants": {"Ba": {"effective_coordination_number": 6.26, "oxygen_bond_angstrom": 2.726, "share_of_its_oxygens_on_Si": 0.4, "share_of_its_oxygens_on_Hf": 0.7}}, "Si_O_Si_bridges": 45, "oxygens_on_one_Si": 6, "O_O_bonds": 0}, "structure_from_the_learned_potentials": {"cell_angstrom": [10.5, 10.5, 28.0], "elements": "O O O O O O O O O O Si O O Si O Si O Si Si Si O O Si O Si Si O O O O O O O O O Si Si Si Si O O O O Si Si Si Si O O O O O O Si O Si Si Si O Si Si O O O Si O O O O O O O Hf O O Hf O O O Hf Hf O Hf O Hf Hf Hf Hf O Hf O O Hf O O O Hf Hf Hf O O O O O O O O O O O O Hf Hf O Hf Hf O O O Hf O O Hf O O O O O Hf O O O O O O Hf O O Hf O O O O Hf Ba O O Ba Ba Ba O O", "tags": "00000010100110011001011100111000000101111111001101010010101110101011111111121122221111221121212211222221111222121122121111112121212212212211222211111111", "positions_angstrom": [[5.554, 1.892, 6.292], [6.562, 4.452, 5.784], [10.26, 9.547, 7.73], [0.335, 1.472, 8.848], [4.855, 10.169, 7.657], [3.696, 0.195, 5.316], [7.951, 3.114, 12.44], [0.95, 10.071, 5.403], [10.304, 0.331, 13.106], [6.982, 8.707, 7.758], [5.445, 3.518, 6.587], [9.906, 6.482, 16.59], [4.479, 1.583, 11.726], [2.313, 3.588, 6.22], [0.058, 5.784, 7.995], [3.488, 7.448, 9.693], [1.518, 5.821, 12.218], [0.138, 5.9, 6.381], [1.889, 1.726, 8.452], [4.179, 8.616, 12.27], [4.656, 7.613, 8.562], [2.07, 7.342, 8.898], [8.361, 7.777, 12.932], [8.031, 3.76, 9.78], [2.177, 0.62, 5.776], [10.296, 10.442, 9.058], [5.727, 4.764, 12.622], [1.844, 1.398, 12.074], [7.015, 0.766, 11.43], [8.821, 9.131, 5.699], [3.919, 3.954, 6.129], [5.776, 3.847, 8.176], [0.394, 7.495, 6.031], [2.238, 0.575, 7.385], [6.264, 9.827, 5.516], [5.743, 0.88, 12.437], [7.304, 8.705, 6.144], [3.064, 2.094, 11.248], [0.878, 6.288, 9.234], [9.917, 7.167, 12.945], [8.694, 10.356, 9.554], [6.282, 5.677, 10.157], [3.508, 8.688, 10.755], [2.476, 5.071, 11.098], [7.601, 5.665, 6.227], [6.919, 4.729, 8.98], [7.572, 9.952, 10.658], [5.212, 9.844, 12.739], [7.612, 5.646, 7.849], [3.627, 6.061, 10.551], [9.173, 5.46, 5.78], [9.931, 2.159, 11.124], [2.057, 3.175, 7.768], [10.387, 9.056, 6.187], [0.509, 10.205, 10.531], [5.102, 0.3, 6.173], [6.104, 6.044, 11.765], [5.566, 8.991, 8.522], [1.482, 4.905, 9.841], [0.284, 0.887, 11.692], [8.859, 3.408, 11.181], [7.103, 7.134, 5.69], [5.195, 7.357, 12.141], [1.957, 2.213, 5.354], [10.427, 6.142, 11.786], [1.336, 4.87, 5.87], [6.185, 9.356, 9.986], [7.574, 6.563, 12.253], [3.015, 3.67, 11.594], [10.442, 6.953, 10.377], [2.884, 1.711, 9.703], [8.183, 9.013, 11.866], [6.849, 3.741, 13.964], [0.424, 4.222, 18.178], [7.051, 9.215, 17.206], [1.4, 7.131, 21.151], [6.14, 1.194, 16.763], [3.134, 4.196, 16.765], [8.4, 5.766, 22.627], [10.15, 4.466, 22.256], [4.902, 1.882, 21.154], [4.902, 5.763, 22.624], [10.33, 0.234, 18.231], [8.434, 0.89, 18.715], [4.614, 5.586, 16.243], [6.701, 5.776, 18.562], [6.648, 9.715, 22.253], [6.653, 4.47, 22.254], [9.734, 4.733, 11.588], [6.542, 0.202, 18.407], [6.649, 8.242, 20.862], [8.087, 2.849, 15.464], [1.399, 1.88, 21.156], [8.404, 7.108, 18.924], [1.399, 8.571, 22.677], [8.398, 0.513, 22.631], [8.361, 7.857, 16.532], [3.104, 0.583, 18.582], [10.148, 9.717, 22.254], [3.151, 2.992, 20.87], [10.15, 2.992, 20.868], [8.397, 8.572, 22.674], [4.904, 3.323, 22.681], [3.296, 7.223, 16.765], [4.915, 6.988, 19.073], [4.447, 9.586, 18.25], [4.23, 6.303, 14.582], [4.897, 0.513, 22.626], [10.15, 8.242, 20.864], [3.15, 8.244, 20.864], [8.347, 4.733, 17.949], [8.4, 7.13, 21.149], [3.17, 7.935, 18.531], [1.364, 7.009, 19.03], [4.899, 7.131, 21.15], [3.151, 4.466, 22.256], [1.394, 1.712, 18.967], [1.401, 5.762, 22.625], [9.689, 9.285, 16.966], [4.896, 2.713, 17.025], [3.144, 1.569, 16.787], [0.277, 1.321, 16.638], [10.169, 5.961, 18.564], [5.386, 3.817, 15.439], [8.401, 3.323, 22.681], [1.761, 9.606, 18.335], [10.147, 5.714, 20.669], [0.502, 3.911, 15.488], [8.4, 1.88, 21.156], [6.126, 1.62, 13.792], [1.399, 3.32, 22.684], [3.142, 0.465, 20.67], [6.434, 6.649, 16.724], [3.15, 5.715, 20.67], [10.146, 0.464, 20.671], [1.453, 3.062, 17.03], [4.9, 8.571, 22.677], [6.647, 0.465, 20.67], [9.091, 4.375, 16.056], [4.896, 1.657, 18.994], [1.397, 0.512, 22.628], [6.652, 5.715, 20.666], [6.653, 2.993, 20.867], [3.148, 9.718, 22.254], [1.848, 0.287, 14.535], [3.079, 8.695, 13.446], [8.031, 5.269, 14.704], [1.656, 6.419, 14.802], [8.422, 0.572, 14.889], [5.128, 8.788, 15.404], [8.043, 8.251, 14.484], [5.493, 4.317, 18.06]]}, "structure_after_r2SCAN": {"cell_angstrom": [10.5, 10.5, 28.0], "elements": "O O O O O O O O O O Si O O Si O Si O Si Si Si O O Si O Si Si O O O O O O O O O Si Si Si Si O O O O Si Si Si Si O O O O O O Si O Si Si Si O Si Si O O O Si O O O O O O O Hf O O Hf O O O Hf Hf O Hf O Hf Hf Hf Hf O Hf O O Hf O O O Hf Hf Hf O O O O O O O O O O O O Hf Hf O Hf Hf O O O Hf O O Hf O O O O O Hf O O O O O O Hf O O Hf O O O O Hf Ba O O Ba Ba Ba O O", "tags": "00000010100110011001011100111000000101111111001101010010101110101011111111121122221111221121212211222221111222121122121111112121212212212211222211111111", "positions_angstrom": [[5.554, 1.892, 6.292], [6.562, 4.452, 5.784], [10.26, 9.547, 7.73], [0.335, 1.472, 8.848], [4.855, 10.169, 7.657], [3.696, 0.195, 5.316], [7.939, 3.038, 12.382], [0.95, 10.071, 5.403], [10.275, 0.289, 13.062], [6.982, 8.707, 7.758], [5.445, 3.518, 6.587], [9.889, 6.292, 16.501], [4.501, 1.554, 11.667], [2.313, 3.588, 6.22], [0.058, 5.784, 7.995], [3.485, 7.417, 9.676], [1.518, 5.791, 12.188], [0.138, 5.9, 6.381], [1.889, 1.726, 8.452], [4.156, 8.539, 12.251], [4.656, 7.613, 8.562], [2.071, 7.316, 8.88], [8.348, 7.7, 12.9], [8.043, 3.763, 9.761], [2.177, 0.62, 5.776], [10.296, 10.442, 9.058], [5.717, 4.691, 12.571], [1.858, 1.347, 12.076], [7.012, 0.697, 11.429], [8.821, 9.131, 5.699], [3.919, 3.954, 6.129], [5.776, 3.847, 8.176], [0.394, 7.495, 6.031], [2.238, 0.575, 7.385], [6.264, 9.827, 5.516], [5.72, 0.809, 12.402], [7.304, 8.705, 6.144], [3.067, 2.058, 11.249], [0.886, 6.265, 9.231], [9.912, 7.124, 12.932], [8.699, 10.338, 9.559], [6.264, 5.671, 10.134], [3.494, 8.645, 10.744], [2.483, 5.036, 11.08], [7.601, 5.665, 6.227], [6.919, 4.729, 8.98], [7.579, 9.901, 10.651], [5.141, 9.797, 12.714], [7.612, 5.646, 7.849], [3.631, 6.029, 10.531], [9.173, 5.46, 5.78], [9.963, 2.149, 11.1], [2.057, 3.175, 7.768], [10.387, 9.056, 6.187], [0.526, 10.187, 10.512], [5.102, 0.3, 6.173], [6.098, 5.988, 11.747], [5.566, 8.991, 8.522], [1.49, 4.877, 9.822], [0.294, 0.866, 11.675], [8.868, 3.381, 11.156], [7.103, 7.134, 5.69], [5.21, 7.312, 12.141], [1.957, 2.213, 5.354], [10.43, 6.108, 11.768], [1.336, 4.87, 5.87], [6.187, 9.322, 9.984], [7.58, 6.483, 12.215], [3.006, 3.635, 11.59], [10.434, 6.921, 10.365], [2.879, 1.7, 9.699], [8.179, 8.942, 11.845], [6.831, 3.63, 13.911], [0.325, 3.99, 17.999], [7.014, 9.003, 17.155], [1.351, 6.87, 21.033], [6.113, 0.974, 16.652], [3.097, 3.978, 16.697], [8.351, 5.505, 22.509], [10.102, 4.205, 22.138], [4.854, 1.621, 21.036], [4.854, 5.502, 22.505], [10.292, 0.03, 18.139], [8.386, 0.697, 18.638], [4.557, 5.39, 16.16], [6.647, 5.547, 18.452], [6.6, 9.454, 22.135], [6.604, 4.209, 22.136], [9.736, 4.698, 11.595], [6.496, 0.002, 18.31], [6.6, 7.982, 20.743], [8.031, 2.695, 15.416], [1.35, 1.62, 21.037], [8.361, 6.892, 18.802], [1.35, 8.31, 22.558], [8.349, 0.252, 22.512], [8.319, 7.645, 16.494], [3.061, 0.366, 18.461], [10.099, 9.456, 22.136], [3.102, 2.731, 20.752], [10.102, 2.732, 20.75], [8.348, 8.311, 22.555], [4.855, 3.062, 22.562], [3.234, 7.023, 16.667], [4.851, 6.748, 18.95], [4.39, 9.367, 18.118], [4.178, 6.09, 14.495], [4.848, 0.252, 22.508], [10.102, 7.981, 20.746], [3.101, 7.983, 20.746], [8.304, 4.541, 17.84], [8.351, 6.87, 21.031], [3.114, 7.726, 18.429], [1.321, 6.769, 18.916], [4.85, 6.87, 21.031], [3.102, 4.205, 22.138], [1.356, 1.496, 18.85], [1.352, 5.501, 22.506], [9.638, 9.087, 16.888], [4.865, 2.497, 16.893], [3.105, 1.341, 16.655], [0.218, 1.105, 16.532], [10.125, 5.735, 18.465], [5.329, 3.642, 15.335], [8.352, 3.062, 22.562], [1.7, 9.394, 18.233], [10.099, 5.453, 20.55], [0.504, 3.678, 15.346], [8.352, 1.619, 21.038], [6.118, 1.526, 13.759], [1.351, 3.059, 22.565], [3.094, 0.204, 20.551], [6.377, 6.442, 16.628], [3.101, 5.454, 20.552], [10.097, 0.203, 20.552], [1.422, 2.842, 16.899], [4.851, 8.31, 22.559], [6.598, 0.204, 20.552], [9.105, 4.175, 15.974], [4.843, 1.435, 18.875], [1.348, 0.251, 22.51], [6.603, 5.454, 20.548], [6.604, 2.732, 20.748], [3.1, 9.457, 22.136], [1.794, 0.059, 14.491], [3.064, 8.539, 13.43], [8.046, 5.117, 14.644], [1.596, 6.22, 14.778], [8.379, 0.413, 14.852], [5.112, 8.572, 15.336], [7.98, 8.127, 14.444], [5.481, 4.069, 17.953]]}, "run_times": ["melt and quench of 2 cells with the learned potential PET-MAD, 64 runs (152 atoms): 2,449 to 5,325 s each on 4 vCPUs (AMD EPYC, Intel Xeon).", "r²SCAN relaxation, 127 runs (152 atoms): 85 to 1,193 s each on 16 vCPUs (AMD EPYC, Intel Xeon).", "HSE06 single point, 4 runs (152 atoms): 328 to 542 s each on 16 vCPUs (AMD EPYC)."]}